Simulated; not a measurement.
{"formula": "Sr2SnO4", "space_group": "Cmce", "property": "point defect", "of": {"defect": "interstitial Sn"}, "method": {"name": "r²SCAN supercell at one k-point, searched from several starting structures in PBEsol, relaxed in VASP, given its energies by single points in our DFT code, corrected for its size, and set against HSE06's band edges", "program": "VASP 6.6.1 for the supercells' structures, with our DFT code for their energies, our DFT code for the band edges and the permittivity, and pydefect 0.10.1 for the correction", "known_error": "This sort of defect wasn't checked systematically, but donors' levels deeper than 0.1 eV were 0.4 eV from measured ones on average, and anion vacancies' 0.6 eV; formation energies were 0.5 eV off for Schottky and Frenkel pairs, nearly all in halides, and a like calculation of neutral oxygen vacancies was 0.8 eV off. All those tests but the oxygen vacancies' had VASP's energies for the supercells, and not our DFT code's. The cells weren't relaxed again in our DFT code, which would usually change the energies only slightly. A capture's relaxation and emission peak are more sensitive to that."}, "notes": ["Charges from +4 to 0 were calculated, in a supercell of 84 atoms whose images lie 11.6 Å apart. There, at one mean-value k-point, away from Γ, VASP relaxed 19 defect structures with PBEsol, and then, with r²SCAN, the best at each charge that the defect held. A relaxation stops, often at its first step in the second functional, once it is predicted to gain under 4 meV more in the first or 8 meV in the second, and that gain is counted. One that runs out of steps may have up to 50 meV left. The size correction (after Kumagai and Oba) uses a static permittivity of 11 to 28 by axis.", "The remaining notes are on the crystal's structure and ground state.", "The gap in r²SCAN is typically 20 to 30% too narrow, by our tests."], "caution": "Some of these results are doubtful; see the notes after them.", "structure": {"cell": {"a": 5.719, "b": 12.534, "c": 5.806}, "sites": [["Sr", "8f", 0, 0.1469, 0.4873], ["Sn", "4a", 0, 0, 0], ["O", "8e", 0.25, 0.4834, 0.25], ["O", "8f", 0, 0.1628, 0.0466]], "relaxed_in": "r²SCAN", "starting_structure": "a calculated one from the Materials Project"}, "values": {"host_band_gap_eV": 4.61, "stable_charges": [4, 2, 0], "further_charges_may_be_stable": true, "transition_levels": [{"charges": "+4/+2", "above_valence_band_eV": 2.45, "below_conduction_band_eV": 2.15}, {"charges": "+2/0", "above_valence_band_eV": 3.59, "below_conduction_band_eV": 1.02}], "formation_energy_with_fermi_level_at_valence_band_top_eV": {"+4": -6.33, "+3": -3.45, "+2": -1.43, "0": 5.75}, "formation_energy_with_fermi_level_in_mid_gap_eV": 2.88, "growth_for_these_energies": {"favours_the_defect": "most", "chemical_potentials_from_elements_at_0_K_eV": {"Sn": 0.0}, "in_equilibrium_with": ["elemental Sn"]}, "opposite_growth": {"chemical_potentials_from_elements_at_0_K_eV": {"Sn": -4.39}, "in_equilibrium_with": ["O₂ gas at 1000 K and 1 bar", "solid SrO from the Materials Project"], "adds_to_formation_energy_eV": 4.39}, "capture_of_a_carrier": {"charge_before": 3, "captures": "electron", "zero_phonon_line_eV": 2.59, "relaxation_energy_eV": 1.55, "mean_phonon_energy_meV": null, "huang_rhys_factor": null, "classical_barrier_to_nonradiative_capture_eV": null, "emission_peak_if_radiative_eV": 1.04, "emission_width_at_300_K_eV": 0.72}}, "ground_state": {"method": "r²SCAN", "program": "our DFT code", "energy_above_hull_meV_per_atom": 0, "magnetic_order": "none"}, "notes_on_the_results": {"notes": ["Aligned by the mean electrostatic potential, HSE06's valence-band top lies 0.77 eV below r²SCAN's, and its conduction-band bottom 0.15 eV above r²SCAN's, whose gap is 3.68 eV with the supercell's settings. These values leave out spin–orbit coupling, which hardly changes the ground state's gap. Unless it is said below, a deep level stays put while those edges move, so its depth changes by that edge's shift.", "The formation energies and levels are from single points in our DFT code with r²SCAN, at the same k-point, on the structures that VASP relaxed: the perfect cell's and the defect's at charges of +4, +3, +2, +1 and 0. The elements' energies are our DFT code's too, as the chemical potentials are. The structures, the spins, the orbitals that decide which states count and the relaxation that follows a capture are VASP's. So are r²SCAN's own gap and band edges above.", "The level (+4/+2) takes more than one electron at once (negative U), and there the charge +3 lies 0.43 eV higher. The level (+2/0) takes more than one electron at once (negative U), and there the charge +1 lies 0.94 eV higher by a hydrogen-like estimate.", "At a charge of +2, it has 5 O at 2.17 to 2.65 Å, and one Sr atom has moved 2.1 Å away from it. At a charge of +4, it has 5 O at 2.00 to 2.12 Å, and 3 Sr atoms have moved 0.5 to 0.7 Å away from it. At a charge of 0, it has 2 O at 2.00 to 2.17 Å, and 2 O atoms have moved 1.1 to 1.4 Å away from it.", "At a charge of +3 the defect can capture an electron from the conduction-band bottom, which frees 2.59 eV. The atoms then rearrange, by 28.3 amu^½ Å in mass-weighted distance, and give 1.55 eV to phonons, so the emission peaks at 1.04 eV. Of that relaxation, 0.42 eV is the correction for the cell's size, mostly for the ions' polarisation beyond it. The motion and its forces are only those within the cell. An atom moves by 1.5 Å or more, so that distance is too long if a like site lies nearer. By the forces that set off that motion, the phonons' mean energy is 39 meV, and so the Huang–Rhys factor is 40. That makes the band 0.58 eV wide at half its height in the cold, and 0.72 eV at 300 K. The two states' parabolas cross 0.17 eV up, which is the classical barrier to capture without light. Any error in HSE06's gap passes into these energies. This capture is at the level (+3/+2), 2.02 eV above the valence-band top and 2.59 eV below the conduction-band bottom. That isn't among the levels above, since the state at a charge of +3 misses being stable by 0.43 eV where it comes nearest. In that state, with one unpaired electron and 69% of the atoms' spin on one Sn and three O, it has 5 O at 2.09 to 2.31 Å, and 2 Sr atoms have moved 0.6 to 0.7 Å away from it. One pair of parabolas doesn't describe so long a move, so the phonons' energy, the Huang–Rhys factor and the barrier can't be trusted. In our tests in GaN, this method's emission peaks were 0.15 to 0.9 eV too low.", "No run was made at a negative charge, since the search stops where PBEsol shows no level of the defect's own for more electrons, so such a state isn't ruled out.", "O₂ is taken as no richer than at 1000 K and 1 bar, and all else is at 0 K. With the Fermi level less than 1.58 eV above the valence-band top its energy is below zero, so it would form until it had pushed the Fermi level back.", "The size correction reaches 2.7 eV, so the energy at a charge of +4 and +3 is less sure. Each charge's spin was chosen in PBEsol, at a k-point that splits degenerate levels, so a higher one may be the true one. Only its likeliest places were calculated, so a lower one may have been missed. At a charge of +2 it has pushed one Sr so far that it may have taken that atom's site, and left that atom as the interstitial. The two may then cost less apart. Only the nearest neighbours are listed, so longer bonds may be left out. HSE06 often makes so wide a gap too narrow, by a few tenths of an eV or, in the widest, by over 2 eV, so levels may lie further from one edge or both than is given, and one just inside the true gap may be missed. The edges' error also passes into the formation energies of charged states, and of those with a shallow or localised carrier.", "Another form of this crystal is 1 meV per atom lower, so this one may be unstable to a distortion that this supercell can't hold."]}, "run_times": {"this_property": ["Our DFT code, r²SCAN single point, 7 runs: from 7 s (14 atoms, 48 k-points) to 1.8 min (85 atoms, 1 k-point, spin-polarised, charged cell) on 4 vCPUs, summing to 6.2 min.", "Our DFT code, HSE06 single point with band energies (14 atoms, 36 k-points, bands at 1 k-point): 25 s on 16 vCPUs (AMD EPYC).", "Our DFT code, r²SCAN single point with band energies (14 atoms, 90 k-points, bands at 4 k-points): 12 s on 4 vCPUs (AMD EPYC).", "Our DFT code, r²SCAN DFPT Γ-point phonons, permittivity and Born charges with their ground state (14 atoms, 48 k-points, further k-points of its own for the field's response): 28 s on 16 vCPUs (AMD EPYC).", "pydefect, finite-size charge corrections, 20 runs: 2 to 3 s each on 4 vCPUs, summing to 46 s.", "Its runs, timed or not, include those on the perfect crystal, and any on an element, but not those behind its hull of competing phases."]}}